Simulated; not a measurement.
{"formula": "Rb3HgNp2O9", "space_group": "P-3m1", "property": "relaxed structure and formation energy", "method": {"name": "r²SCAN", "program": "dft", "known_error": "On compounds of Pa to Cm in our tests, with or without rVV10, it missed over 50 measured formation enthalpies by 0.07 to 0.08 eV per atom and 147 volumes by 2.2% on average."}, "notes": ["A learned potential took the relaxation's first steps, and DFT finished it. No distortion of lower symmetry was looked for, except any that an order of spins or orbitals brings, so the crystal may be unstable against one.", "The values with spin–orbit coupling rest on a further run, with no atom moved and the spins started along c. All the others leave it out. With Pa to Cm we haven't tested the coupling's effect on the formation energy against measurement, and it can differ much between functionals and between programs.", "The hull is built from a list of measured and predicted phases of these elements, in the same method. Most of those were relaxed by a learned potential and then loosely by DFT, which in a few left the potential's cell as it was.", "In our tests the cohesive energies of Th to Cm missed by up to 1 eV per atom.", "A label such as Rb1 counts that element's sites, in the structure's order.", "The formation energy is relative to bcc Rb, solid Hg, α-Np and O₂ molecules.", "Our list of phases has no other structure of this formula, so none was compared.", "A partly filled 5f shell has several states in r²SCAN, and a calculation can end in one that is up to 0.1 eV per atom above the lowest, with another gap and another ranking of the magnetic orders.", "The moments on neptunium are the spins alone, without the orbital moment, which opposes the spin and is usually as large or larger. The real moments on neptunium, and their order, may be quite different, or they may vanish.", "Neptunium has no stable isotope, so this crystal is radioactive.", "Its two gaps alone don't show whether spin–orbit coupling has inverted the bands.", "With spin–orbit coupling a gap in r²SCAN is usually too narrow, unless the bands are inverted, so it needn't be nearer the real one than the gap without.", "r²SCAN can choose the wrong magnetic order, or give one to a crystal that really has none."], "caution": "Some of these results are doubtful; see the notes after them.", "values": {"formation_energy_eV_per_atom": -2.308, "energy_above_hull_meV_per_atom": 67, "cohesive_energy_eV_per_atom": 4.77, "band_gap_eV": 0.64, "gap_is_direct": false, "least_direct_gap_eV": 0.71, "density_g_per_cm3": 7.38, "volume_Å3_per_atom": 16.13, "magnetic_order": "ferromagnetic", "kind_of_order_is_decided_in_this_method": false, "net_moment_μB_per_formula_unit": 1.0, "formation_energy_with_spin_orbit_eV_per_atom": -2.344, "band_gap_with_spin_orbit_eV": 0.4, "dimensions_of_bonding": 3, "is_polar": false, "nearest_neighbours_Å": {"Np–O": 1.97, "Hg–O": 2.37, "Rb–O": 3.02}, "neighbours": {"Rb1": "12 O (6 at 3.02 and 6 at 3.05 Å) [RbO₁₂ cuboctahedron]", "Rb2": "12 O (3 at 3.04, 6 at 3.06 and 3 at 3.14 Å) [RbO₁₂ cuboctahedron]", "Hg": "6 O at 2.37 Å [HgO₆ octahedron]", "Np": "6 O (3 at 1.97 and 3 at 2.14 Å) [NpO₆ octahedron]", "O1": "2 Np at 2.14 Å (180° apart) and 4 Rb (2 at 3.05 and 2 at 3.14 Å)", "O2": "1 Np at 1.97 Å, 1 Hg at 2.37 Å and 4 Rb (1 at 3.02, 1 at 3.04 and 2 at 3.06 Å)"}, "shortest_distances_of_other_pairs_Å": {"Rb–Np": 3.69, "Rb–Hg": 3.7}, "lowest_mixture_of_other_formulas": [{"formula": "Rb2NpO4", "space_group": "I4/mmm", "share_of_atoms": 0.467, "formation_energy_eV_per_atom": -2.708, "structure_is_from": "the Materials Project"}, {"formula": "Rb2Np2O7", "space_group": "Imma", "share_of_atoms": 0.367, "formation_energy_eV_per_atom": -2.879, "structure_is_by_analogy": true}, {"formula": "HgO", "space_group": "Pnma", "share_of_atoms": 0.133, "formation_energy_eV_per_atom": -0.403, "structure_is_from": "the Materials Project"}, {"formula": "O2", "space_group": "C2/m", "share_of_atoms": 0.033, "formation_energy_eV_per_atom": -0.028, "structure_is_from": "the Materials Project"}], "energy_above_that_mixture_meV_per_atom": 67}, "structure": {"cell": {"a": 6.096, "c": 7.52}, "sites": [["Rb", "1a", 0, 0, 0], ["Rb", "2d", "1/3", "2/3", 0.3465], ["Hg", "1b", 0, 0, 0.5], ["Np", "2d", "1/3", "2/3", 0.8373], ["O", "3e", 0.5, 0, 0], ["O", "6i", 0.1803, 0.8197, 0.6884]], "relaxed_in": "r²SCAN", "before_relaxation": {"source": "a calculated one from the Alexandria database", "space_group": "P-3m1", "cell": {"a": 6.167, "c": 7.615}, "sites": [["Rb", "1a", 0, 0, 0], ["Rb", "2d", "1/3", "2/3", 0.3467], ["Hg", "1b", 0, 0, 0.5], ["Np", "2d", "1/3", "2/3", 0.8396], ["O", "3e", 0.5, 0, 0], ["O", "6i", 0.1812, 0.8188, 0.6909]]}}, "notes_on_the_results": {"notes": ["Through its 6 O, Hg shares corners with 6 Np. Through its 6 O, Np shares corners with 3 Hg and 3 Np (Np–O–Np 180°). That count leaves out Rb.", "The magnetic order is undecided, since the orders that were compared may have ended in different structures or states.", "In its magnetic order, a distortion shifts atoms by up to 0.05 Å, which is averaged out in the structure that is given. Before that averaging, half of Np has 6 O (3 at 1.97 and 3 at 2.20 Å) and half has 6 O (3 at 1.96 and 3 at 2.09 Å).", "The band gap runs from the top of the valence bands at K in the majority spin to the bottom of the conduction bands at A in the other. The least direct gap within one spin lies at H. r²SCAN puts the filled 5f levels of neptunium too high and the empty ones too low, so the real gap may be much wider than r²SCAN's, as it was by 1.5 to 2 eV in our tests of three dioxides."]}, "run_times": {"relaxation_and_ground_state": ["The learned potential PET-OMat, first guess at the structure, which DFT may not use (15 atoms): 11 s on 4 vCPUs (Intel Xeon).", "r²SCAN single point, 11 runs (15 atoms): from 16 s (100 k-points, light settings) to 1.8 min (4×4×4 k-mesh, spin-polarised, light settings) on 4 vCPUs, summing to 8.8 min.", "r²SCAN single point, 18 runs (spin-polarised): from 12 s (30 atoms, 50 k-points, light settings) to 5.8 min (30 atoms, 72 k-points, light settings) on 16 vCPUs (Intel Xeon), summing to 24 min.", "r²SCAN relaxation, 2 runs (15 atoms, spin-polarised, 6 steps): 80 s (144 k-points) and 1.9 min (100 k-points) on 16 vCPUs (Intel Xeon).", "r²SCAN single point with band energies, 2 runs (15 atoms, 144 k-points, spin-polarised): 61 s (bands at 46 k-points) and 65 s (bands at 85 k-points) on 16 vCPUs (Intel Xeon).", "r²SCAN single point with band energies (15 atoms, 4×4×4 k-mesh, bands at 13 k-points, spin-polarised): 1.8 min on 4 vCPUs (Intel Xeon).", "r²SCAN+SOC single point with band energies, 2 runs (15 atoms, 4×4×4 k-mesh): 94 s (bands at 13 k-points) and 4.5 min (with a search for the band edges over many further k-points) on 16 vCPUs (Intel Xeon).", "Together these used 10 vCPU-hours."]}}